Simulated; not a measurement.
{"formula": "CsCaP3O9", "space_group": "Pnma", "property": "lattice thermal conductivity", "of": {"temperature_K": 600}, "method": {"name": "the phonons' Boltzmann equation with three-phonon, four-phonon and isotope scattering, and wave-like tunnelling between branches, on forces from r²SCAN", "program": "The DFT code, phono3py 4.13 and FourPhonon 1.3, with our own scripts for the force constants", "known_error": "In our tests near 300 K, some in PBEsol, crystals that were too anharmonic for this method or had imaginary modes came out at 0.3 to 4 times the measured value."}, "notes": ["An element's sites are numbered in the order in which the structure lists them.", "Wavevectors q are in the reciprocal axes of the conventional cell.", "The remaining notes are on the crystal's structure and ground state.", "The gap in r²SCAN is typically 20 to 30% too narrow, by our tests."], "caution": "Some of these results are doubtful; see the notes after them.", "structure": {"cell": {"a": 9.978, "b": 7.581, "c": 12.726}, "sites": [["Cs", "4c", 0.1075, 0.25, 0.0861], ["Ca", "4c", 0.4874, 0.25, 0.7231], ["P", "4c", 0.2133, 0.25, 0.5423], ["P", "8d", 0.2498, 0.0526, 0.3517], ["O", "4c", 0.1122, 0.25, 0.6267], ["O", "4c", 0.2886, 0.25, 0.3146], ["O", "4c", 0.3593, 0.25, 0.5675], ["O", "8d", 0.1218, 0.0443, 0.8659], ["O", "8d", 0.1463, 0.5184, 0.2795], ["O", "8d", 0.1817, 0.0861, 0.4646]], "relaxed_in": "r²SCAN", "starting_structure": "a measured one from the Crystallography Open Database"}, "values": {"conductivity_W_per_m_K": null}, "ground_state": {"method": "r²SCAN", "program": "dft", "energy_above_hull_meV_per_atom": 0, "magnetic_order": "none"}, "notes_on_the_results": {"notes": ["The conductivity isn't settled, since the calculation gives its phonons a mean width of 18.6% of their frequencies, counting none as over 100%, which is too wide for the method, whose limit is 8%. That width may be the method's error, since the crystal has stiff bonds, with phonons up to 1350 cm⁻¹, and where such bonds swing, as in a molecular ion, this method can overstate four-phonon scattering. Without four-phonon scattering, whose calculated rates are unsure once they are so high, the mean width would be 5.1%. The fitted force constants give no imaginary phonon.", "The solution itself came to 0.69 W/(m K), as a mean over directions. That and the figures below may be far off, and count as no values. In our tests, crystals that were too anharmonic mostly came out at 0.4 to 0.9 times their measured conductivities, but CuI at 4 times. The force constants were fitted to the forces in 36 randomly displaced supercells, with Born charges found by perturbation theory with r²SCAN.", "By direction, the solution came to 0.70 W/(m K) along a, 0.67 along b and 0.69 along c.", "The heat capacity is 2.07 MJ/(m³ K). In displacements as large as classical thermal motion's, the cubic forces are 18% of the harmonic ones. The strongest bonds set that figure, which says little of a loosely held atom. Over all the modes, most of which carry little heat, the phonons' widths are on average 18.6% of their frequencies, and would be 5.1% without four-phonon scattering. Four-phonon collisions make 47% of the scattering of those that carry the heat.", "Half of the heat is carried by phonons below 42 cm⁻¹, and nine tenths below 508, in a spectrum that reaches 1350 and whose widest gap runs from 860 to 969. Half is carried by free paths of over 1.2 nm, in modes that hold 0.64% of the heat capacity. Half is carried by phonons that are faster than 2.0 km/s, and half by those that live longer than 0.87 ps. These medians follow whichever modes still carry the heat, so more scattering can raise them.", "By frequency, in steps of 200 cm⁻¹ from zero, the shares of the heat are 71, 12, 8, 1, 1 and 4%, with 2% above 1200. By branch, counted from the lowest at each wavevector, the first 6 carry 22, 10, 7, 12, 5 and 1%, and the other 162 together 43%.", "These are the 8 modes with the largest shares of the heat on this mesh of 75 wavevectors, each with its number of equivalent wavevectors, its frequency, speed and lifetime, and their joint share: branch 1 at q = (1/5, 0, 1/3), ×4, 25 cm⁻¹, 2.5 km/s, 4.1 ps, 8.3%; branch 4 at q = (1/5, 0, 0), ×2, 23 cm⁻¹, 3.2 km/s, 5.6 ps, 7.8%; branch 3 at q = (1/5, 0, 0), ×2, 23 cm⁻¹, 3.1 km/s, 3.5 ps, 4.4%; branch 2 at q = (0, 0, 1/3), ×2, 28 cm⁻¹, 2.8 km/s, 2.2 ps, 3.6%; branch 1 at q = (0, 1/5, 0), ×2, 22 cm⁻¹, 2.6 km/s, 2.7 ps, 3.5%; branch 5 at q = (0, 0, 1/3), ×2, 42 cm⁻¹, 3.8 km/s, 0.87 ps, 2.6%; branch 1 at q = (1/5, 0, 0), ×2, 20 cm⁻¹, 2.8 km/s, 2.2 ps, 2.3%; branch 1 at q = (0, 0, 1/3), ×2, 22 cm⁻¹, 2.2 km/s, 1.9 ps, 1.9%. The modes nearest Γ also stand for the longer waves that the mesh misses, so their shares, and those of the lowest frequencies, depend on the mesh. The four-phonon rates are sampled at random, so the lifetime and share of a mode that is scattered mostly that way can be far off.", "It would be 28% higher without four-phonon scattering, the same with one isotope of each element, and the same by relaxation times. Tunnelling between modes gives 83% of it, or 0.57 W/(m K), which is left out of the shares of the heat above. Our own correction for the longest sound waves, which phono3py's mesh samples poorly, gives 3% of the conductivity. In grains of 100 nm, whose walls scatter every phonon, it is 0.68 W/(m K), or 99% as much. That includes 0.57 W/(m K) of tunnelling, which was calculated again with the walls' scattering added to the modes' widths. Of the heat in those grains, tunnelling aside, half is carried below 42 cm⁻¹ and nine tenths below 514, and the lowest three branches carry 38%. With tunnelling, the conductivity within such a grain is 0.69 W/(m K) along a, 0.67 along b and 0.68 along c. Tunnelling isn't calculated again for the mean values without four-phonon scattering and with one isotope of each element, but is held at 0.57 W/(m K).", "By the fitted force constants, the lowest optical mode at Γ is 17 cm⁻¹, with 43% of its kinetic energy on Cs, 42% on O (13% on O3 and 12% on O5) and 15% on P; and the lowest mode of the waves that double the cell, at q = (0, 0, 1/2), is 30 cm⁻¹, moving the atoms mostly along b, with 56% of its kinetic energy on Cs, 23% on O and 14% on P (12% on P2). Under 40 cm⁻¹ the fit can be off by tens of cm⁻¹, and can hide a weak instability. A mode can be low because its atoms are heavy, so these shares needn't show which atom is held most loosely.", "At 600 K its phonons are strongly damped. Heat then also shifts their frequencies, which is left out, and can change the value by a third or more. The widths and the four-phonon share may be too high, and the conductivity too low, since the crystal has stiff bonds, with phonons up to 1350 cm⁻¹, and where such bonds swing, as in a molecular ion, this method can overstate four-phonon scattering.", "A separate calculation of its harmonic spectrum, by frozen waves, found no imaginary mode at its own wavevectors."]}, "run_times": {"this_property": ["Drawing of randomly displaced supercells: 6 s on 4 vCPUs (AMD EPYC).", "r²SCAN single point, 40 runs: from 8 s (168 atoms, 1 k-point) to 86 s (280 atoms, 2 k-points) on 16 vCPUs, summing to 20 min.", "r²SCAN DFPT permittivity and Born charges with their ground state (56 atoms, 12 k-points, further k-points of its own for the field's response): 26 s on 16 vCPUs (AMD EPYC).", "phono3py and FourPhonon, phonon Boltzmann transport with three-phonon scattering and randomly sampled four-phonon processes, after a fit of force constants to given forces (56 atoms, 75 three-phonon q-points): 9.8 min on 16 vCPUs (AMD EPYC).", "Together these used 8.0 vCPU-hours."]}}